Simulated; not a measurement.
{"film": "amorphous InGaZnO₄ of low density (5.24 g/cm³)", "defect": "an added H₂ molecule", "series": "H₂ molecules in amorphous InGaZnO₄ of low density (5.24 g/cm³), from site to site", "method": "Plane-wave PAW DFT in our DFT code, at the one k-point (¼, ¼, ¼) and at the film's own fixed lattice. r²SCAN found the structures, with the middle of a smooth cutoff at 330 eV in the searches and then at 540 eV. HSE06, DD-PBE0 and HISS are single points at those structures, at 510 eV. DD-PBE0 has 1/ε∞ = 0.307 of exact exchange, by the film's calculated ε∞, and HISS is a double range-separated hybrid. An even number of electrons was relaxed without spin, and then tested for a lower magnetic state in r²SCAN, but in the hybrids only at saddles with a narrow gap. \"HSE06, relaxed\" is no single point, but has each structure converged again in HSE06. At each charge DFT relaxed starting structures about the site, and for a full shell that stayed there a learned potential proposed more. The lowest form at the site was taken, which needn't be the lowest in the cell. Where hops were searched, it then settled, step by step, into any lower minimum that it reaches with its electrons kept, either over less than 0.2 eV or, if that minimum is no hop away, by a way no higher than its lowest hop. Values are for the settled form unless they say otherwise. Only intact H₂ was searched, and a split pair may lie lower. Its turning is treated as a harmonic vibration, which is crude in a wide void. A formation energy has the Fermi level at the conduction edge, counts O from ½O₂ and H from ½H₂ at rest, and has Kumagai and Oba's correction for a charge's images. A level (q/q′) is the Fermi level at which those charges tie. Levels are counted from the same method's conduction edge in the perfect cell, with its atoms at rest, so a negative one is in the gap and a positive one in the band. That edge is at Γ, from a 2×2×2 mesh. Electrons that spread over more than a quarter of the atoms are the band's, and give no value. Atoms' shares and charges, lengths and harmonic wavenumbers are r²SCAN's. A free energy adds the ideal gas and three modes for each atom that comes or goes, and no other change in the film's vibrations or edges. To see whether the glass itself had relaxed, each full shell's form was undone, with any missing O put back in the best of up to 25 holes. A form one hop away wasn't, and may include such a gain. It's the end of one of the lowest few hops, and others may end lower. In, Ga and Zn count as bonded to O within 2.65, 2.35 and 2.5 Å, and to H within 2.45, 2.2 and 2.25. A bond to O is broken or made if it passes that by 0.15 Å on both sides. Coordinates are in Å from the O, the vacant site, the H or the middle of two H.", "film's_making": "The film is modelled by 8 cubic, periodic and stoichiometric cells of 168 atoms, with no surface and no hydrogen of their own. A learned potential cooled each from a melt, at 10 K/ps from 1,900 to 700 K, in a swollen box that it then released, which left it less dense, with wider voids. r²SCAN relaxed the cells to zero pressure, though a cube keeps a shear stress of about 1 GPa, and aged them: it put a vacancy (neutral, and +2) or a proton at each O, or a hydride beside each metal atom, relaxed, undid that and relaxed again, and kept any form that was over 0.04 eV lower with no O–O or metal–metal bond. A wider search can still find lower ones. A sputtered or ALD film isn't made so, and its structure may differ.", "known_errors": "At 34 sites r²SCAN's search was repeated with twice the effort and another seed. Of their 60 forms, 49 kept their energy within 0.05 eV. Seven came out lower, by up to 0.4 eV (about 30% of r²SCAN's gap), and four higher, by up to 0.75. Forms in five compositions were relaxed again in cells eight times as large, in r²SCAN at the lower cutoff and with no new search. Some bare vacancies then gave their electrons to the band, and fell by 0.4 to 1.5 eV (30% of r²SCAN's gap or more), so the small cell can hold forms that a film wouldn't. They were all three neutral ones whose filled level lay within 0.3 eV of the conduction edge, three of 13 from there to 0.7, and seven of nine at +1 within 0.6, but none of 13 deeper forms. With electrons kept at the defect, 39 levels moved by 0.05 eV (root mean square; 4% of that gap), and 81 formation energies by 0.06, but 20 others, in which more than five atoms move over 0.5 Å, by 0.18 (15%). At the same structures, 16 r²SCAN levels differed in VASP by 0.04 eV, and 40 formation energies by 0.07 (root mean squares; 3 and 5% of the gap). From each method's conduction edge, 29 levels lay on average 0.57 eV higher in r²SCAN than in the RPA with G₀W₀'s edge, and 0.40 higher in HSE06 (19 and 14% of G₀W₀'s gap). DD-PBE0's and HISS's differed from the RPA's by 2 and 5% of it (root mean squares), though their gaps are 17% wider.", "lab_check": "We found no measured energy of H₂ in such a film, so that is unchecked. In crystalline ZnO, r²SCAN's harmonic H–H stretch was 1.4% under the one that measured lines imply.", "cell": {"atoms": "In24 Ga24 Zn24 O96", "side_Å": 13.49, "film's_density_g/cm³": 5.24}, "site": "cell 6, site 101, an O that was chosen beside its cell's widest void", "cell's_gap_eV": {"r²SCAN": 1.4, "HSE06": 2.55, "DD-PBE0": 3.81, "HISS": 3.44, "HSE06, relaxed": 2.63}, "charges": [{"charge": "0", "starting_structures": "33, of which 2 went to another place or bonding", "hydrogen_is": "H₂", "hydrogen": [{"nearest_O_Å": 2.711, "other_H_Å": 0.749, "Bader_charge_e": 0.03}, {"nearest_O_Å": 2.819, "other_H_Å": 0.749, "Bader_charge_e": -0.02}], "from_the_chosen_site_Å": 9.56, "film's_change": {"furthest_move": "Zn by 0.09 Å"}, "atoms_within_3.5_Å_xyz": "H 0.05 0.36 -0.08; H -0.05 -0.36 0.08; Zn -0.37 -0.09 2.53; O 1.54 2.31 -1.24; O -0.31 -1.90 2.43; O -1.00 1.63 2.62; O -1.33 2.13 -2.17; O -0.47 -2.37 -2.49", "H's_wavenumbers_cm⁻¹": [4304, 416, 268, 189, 184, 97], "formation_energy_eV": {"r²SCAN": -0.1, "HSE06": -0.04, "DD-PBE0": -0.04, "HISS": -0.04, "HSE06, relaxed": -0.04}, "a_lower_form_one_hop_away": {"hop": "from H₂ to one H on metal and a hydroxyl", "barrier_in_r²SCAN_eV": 0.47, "formation_energy_eV": {"r²SCAN": -0.41, "HSE06": -0.38, "DD-PBE0": -0.36, "HISS": -0.33}}, "to_add_for_a_free_energy_eV": {"for its H, against 0.05 bar of H₂": {"100 °C": 0.47, "250 °C": 0.64, "400 °C": 0.8}}}], "notes": ["At charge 0, it settled outside the places or the bonding that were searched, and the values are for where it went."], "note_on_the_runs": "A run of rough relaxations has up to four, with the time of all and the steps of the longest.", "run_times": ["rough r²SCAN relaxations of a search, in our DFT code, 12 runs (168 to 170 atoms): 37 to 869 s each on 8 vCPUs (AMD EPYC).", "relaxations with a learned potential, and not DFT (170 atoms): 6 s on one shared H100.", "r²SCAN relaxation and single point, in our DFT code, 2 runs (168 to 170 atoms): 252 to 286 s each on 8 vCPUs (AMD EPYC).", "single points in HSE06, DD-PBE0, HISS, with the search for lower states, in our DFT code, 2 runs (168 to 170 atoms): 39 s each on one H200.", "HSE06 relaxation and single point, in our DFT code, 2 runs (168 to 170 atoms): 30 to 42 s each on one H200.", "r²SCAN force constants by finite differences, in our DFT code (170 atoms): 446 s on 8 vCPUs (AMD EPYC).", "the molecule H₂ in each method, in our DFT code (2 atoms): 47 s on one H200.", "single points in r²SCAN, HSE06, DD-PBE0, HISS, with the search for lower states, in our DFT code (168 atoms): 127 s on one H200.", "single points in HSE06, with the search for lower states, in our DFT code (168 atoms): 37 s on one H200."]}